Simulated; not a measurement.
{"formula": "Ca2AlTaO6", "space_group": "C2/m", "property": "relaxed structure and formation energy", "method": {"name": "r²SCAN", "program": "dft", "known_error": "On oxides and halides in our tests, it missed measured formation enthalpies by 0.07 eV per atom and volumes by 1% on average. Its competing phases and elements may have used any of our builds. Put on one zero, their energies agreed within 0.13 meV per atom in nine of ten, but about one magnetic run in fifty ended in another state."}, "notes": ["A learned potential took the relaxation's first steps, and DFT finished it. No distortion of lower symmetry was looked for, except any that an order of spins or orbitals brings, so the crystal may be unstable against one.", "The values with spin–orbit coupling rest on a further run, with no atom moved. All the others leave it out.", "The hull is built from a list of measured and predicted phases of these elements, in the same method. Most of those were relaxed by a learned potential and then loosely by DFT, which in a few left the potential's cell as it was.", "In our tests the cohesive energies of 22 transition metals missed by 0.4 eV per atom on average, and a compound carries its elements' errors in proportion.", "A label such as O1 counts that element's sites, in the structure's order.", "The formation energy is relative to fcc Ca, fcc Al, bcc Ta and O₂ molecules.", "In a wide-gap oxide of Ti, V, Nb, Ta, Mo or W, the gap in r²SCAN is typically 0 to 15% below the measured edge of absorption, by our tests."], "caution": "Some of these results are doubtful; see the notes after them.", "structure": {"cell": {"a": 9.302, "b": 5.403, "c": 5.409, "beta": 125.27}, "sites": [["Ca", "4i", 0.2512, 0, 0.7617], ["Al", "2a", 0, 0, 0], ["Ta", "2d", 0, 0.5, 0.5], ["O", "4i", 0.2455, 0, 0.3241], ["O", "8j", 0.042, 0.2453, 0.7973]], "relaxed_in": "r²SCAN", "before_relaxation": {"source": "a calculated one from the Open Quantum Materials Database", "space_group": "C2/m", "cell": {"a": 9.32, "b": 5.408, "c": 5.412, "beta": 125.2}, "sites": [["Ca", "4i", 0.2512, 0, 0.7621], ["Al", "2a", 0, 0, 0], ["Ta", "2d", 0, 0.5, 0.5], ["O", "4i", 0.2454, 0, 0.3254], ["O", "8j", 0.0428, 0.2446, 0.7988]]}}, "values": {"formation_energy_eV_per_atom": -3.356, "energy_above_hull_meV_per_atom": 9, "cohesive_energy_eV_per_atom": 6.63, "band_gap_eV": 4.45, "gap_is_direct": false, "least_direct_gap_eV": 4.56, "density_g_per_cm3": 5.75, "volume_Å3_per_atom": 11.1, "magnetic_order": "none", "formation_energy_with_spin_orbit_eV_per_atom": -3.355, "band_gap_with_spin_orbit_eV": 4.4, "least_direct_gap_with_spin_orbit_eV": 4.51, "dimensions_of_bonding": 3, "is_polar": false, "nearest_neighbours_Å": {"Al–O": 1.9, "Ta–O": 1.98, "Ca–O": 2.34}, "neighbours": {"Ca": "11 O at 2.34 to 2.97 Å [1 more O at 3.07 Å]", "Al": "6 O (4 at 1.90 and 2 at 1.91 Å) [AlO₆ octahedron]", "Ta": "6 O at 1.98 Å [TaO₆ octahedron]", "O1": "1 Al at 1.91 Å, 1 Ta at 1.98 Å (Al–O–Ta 155°) and 3 Ca (1 at 2.34 and 2 at 2.74 Å)", "O2": "1 Al at 1.90 Å, 1 Ta at 1.98 Å (Al–O–Ta 161°) and 4 Ca (2 at 2.45, 1 at 2.94 and 1 at 2.97 Å)"}, "shortest_distances_of_other_pairs_Å": {"Ca–Al": 3.26, "Ca–Ta": 3.26, "Ca–Ca": 3.74, "Al–Ta": 3.8}, "lowest_mixture_of_other_formulas": [{"formula": "Ca4Ta2O9", "space_group": "P2_1/c", "share_of_atoms": 0.75, "formation_energy_eV_per_atom": -3.342, "structure_is_from": "the Materials Project"}, {"formula": "Al2O3", "space_group": "R-3c", "share_of_atoms": 0.25, "formation_energy_eV_per_atom": -3.308, "structure_is_from": "the Materials Project"}], "energy_above_that_mixture_meV_per_atom": -22}, "notes_on_the_results": {"notes": ["Through its 11 O, Ca shares faces with 4 Ca, 3 Al and 3 Ta, edges with 2 Ca, 1 Al and 1 Ta, and corners with 10 Ca. Through its 6 O, Al shares faces with 6 Ca, edges with 2 Ca, and corners with 6 Ta. Through its 6 O, Ta shares faces with 6 Ca, edges with 2 Ca, and corners with 6 Al.", "The crystal lies 9 meV per atom above another structure of this formula, one from OQMD in space group P2_1/c. That structure has a formation energy of −3.365 eV per atom and 11.1 Å³ per atom, and is listed with 20 atoms in its primitive cell. On its own mesh of k-points, that structure's gap is 4.8 eV in r²SCAN.", "No moments survive from a start with parallel spins.", "The band gap is indirect, from the zone-boundary point k = (1, 0, 0) to Γ. The least direct gap lies at a point near k = (0.17, 0, −0.01). Here k is in the reciprocal axes of the conventional cell."]}, "run_times": {"relaxation_and_ground_state": ["The learned potential PET-MAD, first guess at the structure, which DFT may not use (10 atoms): 14 s on 4 vCPUs (AMD EPYC).", "r²SCAN single point, 3 runs (10 atoms): from 5 s (60 k-points) to 14 s (7×7×7 k-mesh) on 4 vCPUs (AMD EPYC), summing to 29 s.", "r²SCAN relaxation (10 atoms, 72 k-points, 4 steps): 11 s on 4 vCPUs (AMD EPYC).", "r²SCAN single point with band energies, 2 runs (10 atoms, 72 k-points): 7 s (bands at 21 k-points) and 15 s (bands at 151 k-points) on 4 vCPUs (AMD EPYC).", "r²SCAN+SOC single point with band energies (10 atoms, 60 k-points, bands at 11 k-points): 7 s on 16 vCPUs (AMD EPYC).", "Together these used 6.9 vCPU-minutes."]}}